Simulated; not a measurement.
{"formula": "V2Pd3Pt", "space_group": "Pmm2", "property": "magnetocrystalline anisotropy and orbital moments", "method": {"name": "r²SCAN with spin–orbit coupling, in the projected form, by second variation, summed by tetrahedra, without the spins' canting", "program": "dft", "known_error": "On 20 ferromagnetic metals in our tests, given their measured structures and orders, it had the measured easy direction for 16 and the anisotropy constant within a factor of two for 10, but another order can reverse its sign. r²SCAN has no unique form for spins that can tilt. On 60 random magnets with small cells, in the DFT code but with smearing, older PAW data and coarser k-meshes, the spin–orbit part in its multicollinear form, which we trust less, differed from the projected form's by a median of 21%, and had the other sign for 6."}, "notes": ["In the calculated order, spins are opposed in all of the V1–V1 pairs at 2.74 Å and in all of the V2–V2 pairs at 2.74 Å. An element's sites are numbered as they come in the structure. The real crystal's pattern can be another.", "With so heavy an element, second variation can be a third off a self-consistent result.", "The anisotropy is for 0 K, and includes the dipolar energy. We haven't tested the orbital moments against measurements.", "The remaining notes are on the crystal's structure and ground state.", "r²SCAN can give a metal moments that are too large, or that the real one lacks, and can choose the wrong order."], "caution": "The crystal's structure or ground state is in some doubt; see the notes after the results.", "values": {"anisotropy_constant_MJ_per_m3": 1.35, "anisotropy_energy_meV_per_magnetic_atom": 0.36, "easy_axis": "c", "hard_axis": "[3 −1 0]", "direction_is_clear_of_the_k_point_error": true, "orbital_moments_μB": {"spins along c": {"V1": 0.048, "V2": 0.027, "Pd1": 0.004, "Pd2": 0.004, "Pd3": 0.006, "Pt": 0.014}, "spins along [0.65 1 0]": {"V1": 0.01, "V2": -0.003, "Pd1": 0.004, "Pd2": 0.006, "Pd3": 0.004, "Pt": 0.016}}}, "structure": {"cell": {"a": 2.739, "b": 3.812, "c": 8.297}, "sites": [["V", "1a", 0, 0, 0], ["V", "1d", 0.5, 0.5, 0.4977], ["Pd", "1a", 0, 0, 0.3369], ["Pd", "1a", 0, 0, 0.661], ["Pd", "1d", 0.5, 0.5, 0.8314], ["Pt", "1d", 0.5, 0.5, 0.1592]], "relaxed_in": "r²SCAN", "starting_structure": "a calculated one from the Open Quantum Materials Database"}, "ground_state": {"method": "r²SCAN", "program": "dft", "energy_above_hull_meV_per_atom": 11, "magnetic_order": "antiferromagnetic"}, "notes_on_the_results": {"notes": ["Spin–orbit coupling is added to the collinear state by second variation. In r²SCAN the spin moments within atomic spheres are V1 ±1.40, V2 ±1.48, Pd1 ±0.06, Pd2 ±0.07, Pd3 ±0.07, Pt ±0.07 μB.", "The easiest direction is c. Spins along [0.65 1 0] cost 0.364 meV per magnetic atom more, and along [3 −1 0], the hardest, 0.479. The barrier between the first two is K = 1.35 MJ/m³, to within about 0.05 from the k-points and how they are summed. The order has less symmetry than the crystal, and these directions are for one of its domains.", "In meV per magnetic atom, the energy along [0.65 1 0] less that along c is made of +0.336 from spin–orbit coupling in second variation with smearing, +0.023 from removing the smearing and +0.005 from the dipolar fields between the atoms (without a sample's shape). Half the change in each element's spin–orbit energy is V −0.085, Pd +0.202, Pt +0.204. That splits what two elements cause together equally between them, and would add up to the first part if second order were exact.", "Orbital moments are means over a site's atoms, projected on orthogonalised (Löwdin) atomic orbitals, in second variation, and positive where parallel to the atom's spin.", "The dipolar part is summed over the spin density of the run without spin–orbit coupling. It leaves out each atom's field on itself, taking an atom to be all the points that lie nearest to it.", "In its projected form, r²SCAN sees the spin density only along the direction that is being tested, so a tilt of the spins away from that direction has no exchange field. Symmetry lets the spins cant when they lie along some of these directions. The projected form leaves out the energy of that canting, which can exceed the whole anisotropy, and reverse its sign.", "The finest k-mesh has 2,048 points. The directions' energies are summed on it by tetrahedra, which have no smearing but converge more slowly with the k-mesh. The density, the spin and orbital moments and the elements' shares have a Gaussian smearing of 0.1 eV. The PAW data and the cutoff, of 627 eV, are the defaults of the DFT code.", "The remaining notes are on the crystal's structure and ground state.", "In its magnetic order, a distortion strains the crystal by up to 0.2%, which is averaged out in the structure that is given."]}, "run_times": {"this_property": ["r²SCAN single point (12 atoms, 256 k-points, spin-polarised): 53 s on 8 vCPUs (Intel Xeon).", "NumPy and SciPy, dipolar sum over the spin density: 5 s on 8 vCPUs (Intel Xeon).", "r²SCAN single point with force-theorem magnetic anisotropy, continued from the converged state (12 atoms, 256 k-points, 2,048-point k-mesh for the non-self-consistent bands, spin-polarised): 16 min on 8 vCPUs (Intel Xeon).", "Together these used 2.3 vCPU-hours."]}}